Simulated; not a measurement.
{"formula": "PdGa", "space_group": "P2_13", "property": "Raman spectrum", "method": {"name": "harmonic modes at Γ, from force constants by perturbation theory in r²SCAN", "program": "The DFT code, with our own scripts for the modes and their symmetries", "known_error": "In our tests on 8 metals, half of 23 measured Raman lines were met within 2.1%, but three were 13 to 15% off."}, "notes": ["The lines' areas aren't calculated.", "The k-points can move a metal's low modes far: in our tests a denser mesh raised one by half in one metal, and made a large imaginary one real in another."], "caution": "Some of these results are doubtful; see the notes after them.", "values": {"lines_allowed_by_symmetry": 9, "strongest_line_cm-1": null, "strongest_line_percent_of_area": null, "strongest_line_efficiency_1e-9_per_cm_per_sr": null, "total_efficiency_1e-9_per_cm_per_sr": null, "lines": [{"frequency_cm-1": 98, "symmetry": "E", "kinetic_energy_and_motion": "Ga 63%, Pd 37%"}, {"frequency_cm-1": 108, "symmetry": "T", "kinetic_energy_and_motion": "Ga 55%, Pd 45%"}, {"frequency_cm-1": 111, "symmetry": "A", "kinetic_energy_and_motion": "Pd 98%"}, {"frequency_cm-1": 117, "symmetry": "T", "kinetic_energy_and_motion": "Pd 53%, Ga 47%"}, {"frequency_cm-1": 161, "symmetry": "E", "kinetic_energy_and_motion": "Pd 63%, Ga 37%"}, {"frequency_cm-1": 164, "symmetry": "T", "kinetic_energy_and_motion": "Pd 59%, Ga 41%"}, {"frequency_cm-1": 178, "symmetry": "T", "kinetic_energy_and_motion": "Pd 55%, Ga 45%"}, {"frequency_cm-1": 186, "symmetry": "A", "kinetic_energy_and_motion": "Ga 98%"}, {"frequency_cm-1": 231, "symmetry": "T", "kinetic_energy_and_motion": "Ga 72%, Pd 28%"}], "optical_modes_by_where_symmetry_allows_them": {"Raman": "2A + 2E", "Raman and infrared": "5T"}}, "structure": {"cell": {"a": 4.905}, "sites": [["Pd", "4a", 0.3581, 0.3581, 0.3581], ["Ga", "4a", 0.6571, 0.6571, 0.6571]], "relaxed_in": "r²SCAN", "starting_structure": "a measured one from the Crystallography Open Database"}, "ground_state": {"method": "r²SCAN", "program": "dft", "energy_above_hull_meV_per_atom": 0, "magnetic_order": "none"}, "notes_on_the_results": {"notes": ["In r²SCAN the crystal has no gap, so any laser would be in resonance.", "A separate calculation of its harmonic spectrum, by frozen waves, found no imaginary mode at its own wavevectors.", "The remaining notes are on the crystal's structure and ground state.", "Learned potentials relaxed some other structures of this formula and put them higher, and DFT didn't calculate them, so one may still be lower."]}, "run_times": {"this_property": ["r²SCAN DFPT Γ-point phonons with their ground state (8 atoms, 686 k-points): 4.7 min on 16 vCPUs (AMD EPYC)."]}}